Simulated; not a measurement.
{"formula": "VSb(PO4)2", "space_group": "P2_1/m", "property": "band gap", "method": {"name": "HSE06, without phonons or spin–orbit coupling, but for the values that name the coupling", "program": "dft", "known_error": "In our tests on seven magnetic oxides of Ti or V, HSE06's gap was 0.9 to 2.2 eV wider than the measured one."}, "notes": ["Excitations within a partly filled d shell can absorb light far below this gap.", "That is with the moments along c, and is only an estimate, since a magnet's band edges may be other states in the two methods.", "Coordinates of k are in the reciprocal axes of the conventional cell.", "The remaining notes are on the crystal's structure and ground state.", "r²SCAN+U can choose the wrong magnetic order, or give one to a crystal that really has none."], "values": {"band_gap_eV": 3.18, "gap_type": "indirect", "valence_top_at": "zone-boundary point k = (0.5, 0.5, 0)", "conduction_bottom_at": "zone-boundary point k = (0.5, 0, −0.5)", "least_direct_gap_eV": 3.29, "least_direct_gap_at": "zone-boundary point k = (0.5, 0, −0.5)", "band_gap_with_spin_orbit_eV": 3.18, "sizes_of_the_largest_moments_within_atomic_spheres_μB": {"V": 1.55}}, "structure": {"cell": {"a": 4.904, "b": 5.867, "c": 11.098, "beta": 102.43}, "sites": [["V", "2e", 0.0508, 0.25, 0.3063], ["Sb", "2e", 0.4999, 0.25, 0.7821], ["P", "2e", 0.5435, 0.25, 0.1244], ["P", "2e", 0.8989, 0.25, 0.5759], ["O", "2e", 0.2198, 0.25, 0.6199], ["O", "2e", 0.2688, 0.25, 0.1653], ["O", "2e", 0.5213, 0.25, 0.9886], ["O", "2e", 0.8221, 0.25, 0.4373], ["O", "4f", 0.2217, 0.5394, 0.3672], ["O", "4f", 0.2643, 0.5489, 0.8085]], "relaxed_in": "r²SCAN+U (U = 1 eV on V)", "starting_structure": "a calculated one from the Materials Project"}, "ground_state": {"method": "r²SCAN+U", "program": "dft", "energy_above_hull_meV_per_atom": 79, "band_gap_eV": 1.61, "band_gap_with_spin_orbit_eV": 1.61, "magnetic_order": "antiferromagnetic"}, "notes_on_the_results": {"notes": ["Spin–orbit coupling doesn't change the gap in r²SCAN+U on this structure, and so is taken not to change HSE06's."]}, "run_times": {"this_property": ["HSE06 single point with band energies (24 atoms, 24 k-points, bands at 5 k-points, spin-polarised): 82 s on 16 vCPUs (AMD EPYC)."]}}